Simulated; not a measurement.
{"step": "cyclo[CH(SiI2)CHCHCHCH]* → (Cp)* + SiI2*", "abbreviations": {"Cp": "cyclopentadienyl, C5H5"}, "face": "Mo₃Si(110)", "about": "Part of a network of reactions for the thermal atomic layer deposition of Mo3Si on itself. The slab was cut from the crystal at rev-vdW-DF2's lattice (a = 4.891 Å), and is 6.7 Å thick, with its lowest 44% of atoms held and Si outermost. In rev-vdW-DF2 it had the lowest surface energy of 15 endings of 5 low-index faces that aren't polar, each in its smallest cell, at chemical potentials midway between those of the film's equilibria with its two neighbouring solids. In rev-vdW-DF2's tests of this slab with Cl, CO and an adatom, a finer k-mesh than the energies' moved an energy of adsorption by up to 0.008 eV (0.5%), a wider cell (where the site was the same) by 0.005 eV (0.3%), and more held layers by 0.05 eV (3.1%), where the percentages are of those energies' mean size.", "method": "Plane-wave PAW DFT in our DFT code. rev-vdW-DF2 made the structures and vibrations, from starts that learned potentials proposed, and r²SCAN+rVV10, optB88-vdW and RPBE are single points on those structures. optB88-vdW is close kin to rev-vdW-DF2, so their agreement shows little, and RPBE has no dispersion, so it binds large fragments too weakly. A star marks what is adsorbed. Each fragment is alone in its cell on a clean face, where a film that grows is crowded and rough. Energies are electronic, with no zero-point energy unless they say so. The slab is Mo48Si24, with its lowest 32 atoms held, in a cell of 1.35 nm² by 25 Å, with a dipole correction. Its k-mesh is 2×2 shifted for structures and 3×3 shifted for energies, which are extrapolated from a Gaussian smearing of 0.2 eV. Each energy had a search for lower electronic states. rev-vdW-DF2's also tested for a magnet, and the other methods have spin only where it found one. Wavenumbers are with the slab held still, so by the reduced mass the stretch of a bond to one of its atoms is too low, by up to about half where that atom is much the lighter. Reactants and products are each at their lowest found, and apart, from runs that aren't among those timed here. Atoms count as bonded within 1.22 times the sum of their covalent radii plus 0.1 Å, and hollows of different stacking aren't told apart.", "search": "The learned potential PET-MAD began 18 scans and 40 guesses with the bonds half made, and refined the lowest, which it also tried at 24 other places. Another learned potential climbed from 32 copies of the lowest tops. A second search began from a low pose of cyclo[CH(SiI2)CHCHCHCH]* that DFT had relaxed. DFT tried 2 of the lowest paths, and a lower one may exist. Moves between sites and conformers are taken to be faster than the step. One calculator jumped between all these structures, which is the likely cause of any warning on its trajectory's energy.", "known_errors": ["Against 15 barriers of small molecules on Ru, Rh, Ir and NiAl, derived from measurements (three are those of functionals that match molecular beams, one of them RPBE), the mean absolute error was 0.41 eV (46% of the mean size) in rev-vdW-DF2, 0.50 (55%) in r²SCAN+rVV10, 0.35 (39%) in optB88-vdW and 0.16 (18%) in RPBE. On average rev-vdW-DF2 put the 7 from the gas 0.56 eV (77%) too low, the 5 splittings on the surface 0.29 eV (31%) too low and the 3 recombinations 0.28 eV (22%) too high. In rev-vdW-DF2, 29 differences between them of over 0.2 eV (0.87 on average) were 58% off, and 86% had the right sign. So rev-vdW-DF2 missed our pass mark (0.2 eV and 25%, with differences under 50% off and 85% right in sign). RPBE met it. Trends between faces are barely tested. No measured case had a halogen, a precursor or a large ligand, or was on Mo or a silicide.", "A random 162 steps were searched again on PET-MAD alone, about three times as hard and from another seed. In rev-vdW-DF2 its top was over 0.1 eV lower (about 14% of a typical barrier) in 24, and that much higher in 11. Only 10 of the lower ones were converged saddles that lead to the products, and those were at most 0.5 eV lower.", "As a test of the program alone, VASP made r²SCAN+rVV10 single points on the same structures for 1099 steps of smaller fragments without spin. Its barriers differed from our DFT code's by a mean 0.004 eV (0.6% of their mean size), and by at most 0.03."], "outcome": "The top is a saddle that was converged on DFT's forces, with a negative curvature along its mode. DFT relaxations from its two sides gave the structures before and after it. Those could stop at 0.05 eV/Å, so either may be a shelf and no true minimum.", "top_above_the_reactants_eV": {"rev-vdW-DF2": 1.02, "r²SCAN+rVV10": 1.12, "optB88-vdW": 1.01, "RPBE": 0.92, "range": "0.20 eV, 20% of their mean size (0.11 eV without RPBE)"}, "reaction_energy_eV": {"rev-vdW-DF2": 0.25, "r²SCAN+rVV10": 0.4, "optB88-vdW": 0.19, "RPBE": 0.04, "range": "0.36 eV, 164% of their mean size (0.21 eV without RPBE)", "signs": "agree"}, "rates": {"about": "By transition-state theory, at kT/h over the highest in free energy of the top and the two sides, with no tunnelling, diffusion or count of equivalent paths. Where two fragments meet, a constant is per site, and is to be multiplied by both coverages. The adsorbate's atoms vibrate harmonically on a rigid slab, with imaginary modes and those under 50 cm⁻¹ raised to that, which understates the entropy of what is loosely bound.", "°C": [200, 300, 400], "forward": {"rev-vdW-DF2_zero_point_change_to_the_top_eV": -0.04, "rev-vdW-DF2_prefactor_over_the_top_at_300_°C_per_s": "2.8e+13", "log10_rate_constant_per_s": {"rev-vdW-DF2": [2.9, 4.8, 6.2], "r²SCAN+rVV10": [1.9, 4.0, 5.4], "optB88-vdW": [3.0, 4.9, 6.2], "RPBE": [4.0, 5.7, 6.9], "range": [2.1, 1.7, 1.5], "range_without_RPBE": [1.1, 0.9, 0.8]}}, "backward": {"rev-vdW-DF2_zero_point_change_to_the_top_eV": -0.06, "rev-vdW-DF2_prefactor_over_the_top_at_300_°C_per_s": "3.6e+11", "log10_rate_constant_per_s": {"rev-vdW-DF2": [4.1, 5.4, 6.3], "r²SCAN+rVV10": [4.6, 5.8, 6.7], "optB88-vdW": [3.5, 4.9, 5.8], "RPBE": [2.8, 4.4, 5.4], "range": [1.8, 1.4, 1.3], "range_without_RPBE": [1.1, 0.9, 0.9]}}}, "in_rev-vdW-DF2": {"apart": {"cyclo[CH(SiI2)CHCHCHCH]*": "I to 1 Mo; Si to 1 Mo and 1 Si; C to 1 Mo (×2); C to 1 Mo and 1 Si; C to 1 Si", "(Cp)*": "C to 1 Mo; C to 1 Si", "SiI2*": "I to 1 Mo (×2); Si to 1 Mo and 1 Si"}, "along_the_path": {"before": {"eV_against_the_top_on_the_structures_mesh": -0.29, "parting_Si2–C4_Å": 1.96, "bonded": "I to 1 Mo; Si to 1 Mo; C to 1 Mo; C to 2 Mo and 1 Si; H to 1 Mo; C to 1 Si"}, "top": {"eV_against_the_top_on_the_structures_mesh": 0.0, "parting_Si2–C4_Å": 2.56, "bonded": "I to 1 Mo; Si to 1 Mo and 1 Si; C to 1 Mo; C to 2 Mo and 1 Si; H to 1 Mo; C to 1 Si"}, "after": {"eV_against_the_top_on_the_structures_mesh": -0.09, "parting_Si2–C4_Å": 3.18, "bonded": "I to 1 Mo; Si to 1 Mo and 1 Si; C to 1 Mo; C to 2 Mo and 1 Si; H to 1 Mo; C to 1 Si"}}, "at_the_top": {"bonds_to_the_slab_Å": {"I1–Mo(s)": [3.01], "Si2–Mo(s)": [2.44], "Si2–Si(s)": [2.68], "C8–Mo(s)": [2.42], "C10–Si(s)": [2.33], "C10–Mo(s)": [2.44, 2.49], "H11–Mo(s)": [2.1], "C12–Si(s)": [1.96]}, "own_bonds_Å": {"I1–Si2": 2.65, "Si2–I3": 2.55, "C4–C6": 1.39, "C6–C8": 1.42, "C8–C10": 1.46, "C10–H11": 1.14, "C4–C12": 1.48, "C10–C12": 1.52}, "bader_charge_e": -1.07, "bader_charges_e": {"I1": -0.37, "Si2": 0.65, "I3": -0.43, "C4": -0.12, "C6": -0.02, "C8": -0.17, "C10": -0.34, "C12": -0.53}, "work_function_eV": {"clean": 4.7, "with_it": 4.34}, "d_band_centre_of_the_bonded_atoms_when_clean_eV": -0.28, "largest_move_of_a_slab_atom_Å": 0.28, "wavenumbers_cm-1": "142i 24 39 49 61 79 93 126 152 183 211 251 281 303 354 522 617 648 734 755 805 840 879 890 905 997 1032 1061 1068 1142 1216 1285 1353 1431 2483 3022 3069 3100 3115", "structure_Å": "I1 0.00 0.00 2.52; Si2 0.05 -2.54 1.76; I3 -1.76 -3.55 3.24; C4 1.94 -3.84 2.90; H5 1.19 -4.03 3.67; C6 2.85 -2.80 2.91; H7 2.77 -1.89 3.52; C8 3.91 -3.04 2.00; H9 4.86 -2.49 2.05; C10 3.76 -4.39 1.45; H11 4.64 -5.11 1.53; C12 2.42 -4.89 1.97; H13 2.39 -5.93 2.32; Mo(s) -0.24 0.23 -0.47; Mo(s) 0.54 -2.81 -0.61; Si(s) -1.85 -1.95 -0.03; Mo(s) 3.75 -2.71 -0.39; Mo(s) 4.58 -5.56 -0.52; Si(s) 1.94 -4.85 0.08"}}, "run_times": ["a search for a fragment's poses with the learned potential PET-MAD (85 atoms): 1,132 s on 16 vCPUs (Intel Xeon).", "a search for a step's saddles with the learned potential PET-MAD, 2 runs (85 atoms): 1,421 to 1,687 s each on 16 vCPUs (AMD EPYC, Intel Xeon).", "rev-vdW-DF2 search for a saddle and its ends in our DFT code, with the learned potential PET-MAD choosing the steps, 2 runs (85 atoms): 620 to 737 s each on 16 vCPUs (AMD EPYC).", "rev-vdW-DF2 relaxation of a slab in our DFT code (72 atoms): 31 s on 16 vCPUs (AMD EPYC).", "rev-vdW-DF2 single point on a slab in our DFT code, with a search for lower electronic states, 3 runs (72 to 85 atoms): 15 to 393 s each on 16 vCPUs (AMD EPYC).", "r²SCAN+rVV10 single point on a slab in our DFT code, with a search for lower electronic states, 2 runs (72 to 85 atoms): 108 to 186 s each on 16 vCPUs (AMD EPYC).", "optB88-vdW single point on a slab in our DFT code, with a search for lower electronic states, 2 runs (72 to 85 atoms): 43 to 67 s each on 16 vCPUs (AMD EPYC).", "RPBE single point on a slab in our DFT code, with a search for lower electronic states, 2 runs (72 to 85 atoms): 35 to 73 s each on 16 vCPUs (AMD EPYC).", "searches for saddles and their ends with a learned potential, and not DFT (85 atoms): 45 s on one shared H100.", "rev-vdW-DF2 force constants of an adsorbate by finite differences in our DFT code, 3 runs (85 atoms): 572 to 759 s each on 16 vCPUs (AMD EPYC, Intel Xeon)."]}